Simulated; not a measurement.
{"material": "amorphous Si₄₈Se₃₂Te₂₀", "family": "selector and phase-change alloys", "design": {"base": "Si", "second": "Se", "second_percent": 32, "third": "Te", "third_percent": 20, "fourth": null, "fourth_percent": 0}, "nominal_atomic_percent": {"Se": 32.0, "Si": 48.0, "Te": 20.0}, "method": "A learned potential (a NEP) cooled 6 melts of about 100 atoms (starting temperature 1200 K) at 0.7 K/ps, under 0.3 GPa, and another, PET-MAD, annealed them. r²SCAN+rVV10 then relaxed each glass's atoms and volume at 0 K. The melts were cooled under a load, which was chosen to bring six trial glasses near their measured densities. So fast a quench leaves more disorder than a real glass has, and the composition may really crystallise or unmix. VASP then calculated the cells in r²SCAN+rVV10 at one k-point, without spin. A cell counts as relaxed if no force is over 0.15 eV/Å. A learned potential proposes how the ions follow a strain or a field, and directions in which it slides are pinned. That can leave one cell's modulus a fifth too high. The moduli are Voigt's averages, an upper bound. Neighbours are counted within 0.4 Å of the sum of their covalent radii but not across four-membered rings, and their means are over the atoms. The mean bond length averages each kind of bond's median. The formation energy is from the elements' crystals and molecules, whose runs had their own cutoff and k-meshes, with no correction. The electrons' responses are plain r²SCAN's. The spectrum is of independent electrons on a finer mesh, with the empty bands raised by HSE06's shift. Tauc's line is fitted where α is 100,000 to 400,000 per cm. The index is at 1550 nm, from that spectrum alone. The index leaves out the defects' absorption, below the Tauc gap or under 0.25 eV in r²SCAN. A nearly gapless cell's index can be a fifth from the others'.", "check_against_measurements": {"summary": "Against measurements on chalcogenide films and glasses, this method's mean error, and its root-mean-square error in a change, were: density 3% low and 4% (32 cases, and 1 with no value); Young's modulus 14% low and 20% (32 cases); index 7% high and 11% (18 cases); dielectric constant κ 4% high and 24% (8 cases, and 2 with no value); Tauc gap 22% low and 29% (27 cases). Over amorphous materials of all sorts, they were 1% high and 2% for 50 bond lengths, and 1% high and 13% for 53 coordination numbers. Between like materials the Tauc gap did no better than predicting no change. There were too few cases to judge dielectric constant κ. No formation energy or thermal conductivity was compared.", "properties": {"density": {"bar": "met", "least_change_taken_as_resolved": "10%"}, "Young's modulus": {"bar": "missed, with an error in a change of 20%, against a bar of 13% and 44% for predicting no change", "least_change_taken_as_resolved": "22%"}, "refractive index": {"bar": "missed, with an error in a change of 11%, against a bar of 3.5% and 22% for predicting no change", "least_change_taken_as_resolved": "13%"}, "mean bond length": {"bar": "missed, with an error in a change of 2.7% among films, against a bar of 2% and 22% for predicting no change", "least_change_taken_as_resolved": "4%"}, "mean coordination number": {"bar": "missed, with an error in a change of 13% (15% among films), against a bar of 10% and 69% for predicting no change", "least_change_taken_as_resolved": "17%"}}, "failed": {"Tauc gap, between like materials": "an error in a change of 29%, against a bar of 9% and 24% for predicting no change"}}, "remarks": ["Tauc's line is fitted to the cells' mean r²SCAN spectrum of independent electrons, raised by that much, where α is 100,000 to 400,000 cm⁻¹."], "density_g_per_cm3": {"mean": 3.551, "standard_error": 0.039, "cells": 6}, "youngs_modulus_gpa": {"mean": 25.618, "standard_error": 0.513, "cells": 6}, "refractive_index": {"mean": 2.676, "standard_error": 0.027, "cells": 4}, "static_dielectric_constant": {"mean": 8.999, "standard_error": 0.486, "cells": 4}, "tauc_gap_ev": {"mean": 1.582, "standard_error": 0.073, "cells": 4}, "mean_coordination": {"mean": 2.957, "standard_error": 0.006, "cells": 6}, "mean_bond_length_angstrom": {"mean": 2.382, "standard_error": 0.002, "cells": 6}, "formation_energy_ev_per_atom": {"mean": -0.136, "standard_error": 0.003, "cells": 6}, "reuss_lower_bound_on_youngs_modulus_gpa": 22.152, "neighbours": {"Se": {"Si": {"number": 2.005, "median_distance_angstrom": 2.303}}, "Si": {"Se": {"number": 1.337, "median_distance_angstrom": 2.303}, "Si": {"number": 1.819, "median_distance_angstrom": 2.359}, "Te": {"number": 0.823, "median_distance_angstrom": 2.531}}, "Te": {"Si": {"number": 1.975, "median_distance_angstrom": 2.531}}}, "spectrum": {"note": "Near and below the gap it includes the defect states that so fast a quench leaves.", "photon_energy_ev": [0.6, 1.1, 1.6, 2.1, 2.6, 3.1, 3.6, 4.1, 4.6], "epsilon_2": [0.0, 0.192, 0.654, 1.645, 2.93, 4.629, 6.342, 7.74, 9.112]}, "notes_on_the_results": {"remarks": ["HSE06's highest filled and lowest empty levels at Γ, which may be a defect's, lie 1.59, 0.97, 1.15, 1.39 eV apart in the cells. It puts the six levels on each side of the gap 0.45 eV further apart, on average, than r²SCAN does.", "The cells' own indices are 2.619, 2.678, 2.747, 2.660, and those cells' mean density is 3.597 g/cm³."]}, "run_times": ["melt and quench on a learned NEP in LAMMPS, and an anneal on PET-MAD-S 1.6, 6 runs (100 atoms): 922 to 1,605 s each on 4 vCPUs (AMD EPYC).", "r²SCAN+rVV10 relaxation in VASP, 6 runs (100 atoms): 298 to 776 s each on 16 vCPUs (AMD EPYC, Intel Xeon).", "r²SCAN response to a field in VASP, 4 runs (100 atoms): 1,409 to 2,392 s each on 16 vCPUs (AMD EPYC).", "r²SCAN+rVV10 force constants in VASP, 4 runs (100 atoms): 327 to 518 s each on 16 vCPUs (Intel Xeon).", "r²SCAN+rVV10 elastic constants in VASP, 6 runs (100 atoms): 694 to 1,264 s each on 16 vCPUs (AMD EPYC, Intel Xeon).", "HSE06 levels in VASP, 4 runs (100 atoms): 99 to 231 s each on 16 vCPUs (AMD EPYC, Intel Xeon).", "r²SCAN optical spectrum in VASP, 4 runs (100 atoms): 353 to 601 s each on 16 vCPUs (AMD EPYC)."]}